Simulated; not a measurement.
{"formula": "K2TlBiI6", "space_group": "R3", "property": "electric field gradients and quadrupole couplings", "method": {"name": "r²SCAN+rVV10", "program": "dft", "known_error": "In our tests on 74 crystals, 83 quadrupole couplings of various elements lay typically 10% from the measured ones, and within 25% four times in five, though small ones can be far off."}, "notes": ["The gradients are for atoms at rest. Vzz is the tensor's principal value of largest size. A coupling is the size of eQVzz/h, for the isotope's tabulated quadrupole moment Q (Stone, IAEA, INDC(NDS)-0833, 2021, and for Bi arXiv:2503.19488). A site's number counts its element's sites in the structure's order. The gradients are calculated with harder PAW data than usual, which can change the gradients at elements other than Bi by about a tenth.", "Spin–orbit coupling is left out, which can move the gradients at and beside Tl, Bi and I. In our tests it moved some heavy elements' by next to nothing, and Bi's in Bi₂Se₃ by over half.", "The remaining notes are on the crystal's structure and ground state.", "Without spin–orbit coupling, the gap in r²SCAN+rVV10 of a compound of Pb, Bi or Po can be far wider than the real one, as it is in PbTe and Bi₂Te₃.", "With spin–orbit coupling a gap in r²SCAN+rVV10 is usually too narrow, so it needn't be nearer the real one than the gap without."], "values": {"sites": {"K1": {"Vzz_1e21_V_per_m2": 0.71, "asymmetry": 0.0, "isotope": "39K", "quadrupole_coupling_size_MHz": 1.03, "highest_NQR_line_MHz": 0.515}, "K2": {"Vzz_1e21_V_per_m2": 0.56, "asymmetry": 0.0, "isotope": "39K", "quadrupole_coupling_size_MHz": 0.824, "highest_NQR_line_MHz": 0.412}, "Tl": {"Vzz_1e21_V_per_m2": 2.62, "asymmetry": 0.0}, "Bi": {"Vzz_1e21_V_per_m2": 0.178, "asymmetry": 0.0, "Vzz_axis": "along c", "isotope": "209Bi", "quadrupole_coupling_size_MHz": 1.81, "highest_NQR_line_MHz": 0.302}, "I1": {"Vzz_1e21_V_per_m2": 38.4, "asymmetry": 0.16, "isotope": "127I", "quadrupole_coupling_size_MHz": 639, "highest_NQR_line_MHz": 191}, "I2": {"Vzz_1e21_V_per_m2": 37.6, "asymmetry": 0.11, "isotope": "127I", "quadrupole_coupling_size_MHz": 625, "highest_NQR_line_MHz": 187}}}, "structure": {"cell": {"a": 8.595, "c": 21.652}, "sites": [["K", "3a", 0, 0, 0], ["K", "3a", 0, 0, 0.4851], ["Tl", "3a", 0, 0, 0.2007], ["Bi", "3a", 0, 0, 0.6924], ["I", "9b", 0.0139, 0.3943, 0.4383], ["I", "9b", 0.0576, 0.6874, 0.2731]], "relaxed_in": "r²SCAN+rVV10", "starting_structure": "a calculated one from the Alexandria database"}, "ground_state": {"method": "r²SCAN+rVV10", "program": "dft", "energy_above_hull_meV_per_atom": 38, "magnetic_order": "none"}, "notes_on_the_results": {"notes": ["By Löwdin's projections, Bi's p orbital along the axis of Vzz holds 0.76 electrons, and the two across it 0.76 each on average. These counts move charge from anions to cations, so they compare only between sites with like neighbours, and to about 0.03 electron. In our tests an imbalance of under 0.2 electron followed the gradient poorly."]}, "run_times": {"this_property": ["r²SCAN+rVV10 single point with electric field gradients (10 atoms, 98 k-points, 800 eV cutoff): 3.6 min on 4 vCPUs (Intel Xeon).", "r²SCAN+rVV10 single point (10 atoms, 98 k-points): 1.7 min on 4 vCPUs (Intel Xeon).", "Together these used 21 vCPU-minutes."]}}